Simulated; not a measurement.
{"series": "Capture at the levels of B_Si–Ge_Si in α-quartz SiO₂", "what_changes": "the charge", "about": "These values are gathered from the members' own records, and the series may have further members that aren't given here. A pair of members is compared in the methods that have both. The methods disagree on it if two put it in opposite orders, each by more than any stated margin, and it's otherwise too close to tell if one is within that margin. Signs are counted likewise. A percentage is null where the mean size is within the margin. Agreement between methods doesn't show that they're right.", "quantities": [{"quantity": "the level above the valence band, in eV", "methods_and_checks": ["DFT, in supercells of 120 to 224 sites, with the screened hybrid HSE06, r²SCAN with 1/ε∞ of exact exchange (DD-r²SCAN), the middle-range hybrid HISS and plain r²SCAN. Each has its own band edges and its own curves, along the line between the two charges' minima. A small v is a vacancy. HSE06's levels passed their lab check, missing 55 measured ones, mostly in Si, Ge and GaN, by 0.13 eV on average (10% of the gap), while HISS's and r²SCAN's failed it. HSE06's differences within a host missed by 0.14 eV, nearly their own mean size, its only three in oxides were about 0.4 eV too shallow, and no gate oxide or silicon nitride was checked."], "members": [{"member": "(+1/0)", "note": "Its own record has further notes. It's outside the gap in r²SCAN.", "HSE06": 0.33}, {"member": "(0/-1)", "note": "Its own record has further notes.", "HSE06": 1.88, "DD-r²SCAN": 3.8, "HISS": 2.6, "r²SCAN": 1.05}]}, {"quantity": "the mean of the two charges' relaxation energies, in eV", "methods_and_checks": ["DFT, in supercells of 120 to 224 sites, with the screened hybrid HSE06, r²SCAN with 1/ε∞ of exact exchange (DD-r²SCAN), the middle-range hybrid HISS and plain r²SCAN. Each has its own band edges and its own curves, along the line between the two charges' minima. A small v is a vacancy. These missed their lab check: 20 in HSE06, mostly in GaN, were too large by 0.17 eV on average (53% of their mean), as an offset and not a factor, though changes within a host were good to 28%."], "members": [{"member": "(+1/0)", "note": "Its own record has further notes. HSE06's rests on an extended curve.", "HSE06": 1.14}, {"member": "(0/-1)", "note": "Its own record has further notes. In r²SCAN the relaxation energy of B_Si–Ge_Si(0) is from a calculated point that the curves leave out, where the carrier has partly spread.", "HSE06": 1.7, "DD-r²SCAN": 2.14, "HISS": 2.02}]}, {"quantity": "the classical barrier to capturing a hole, in eV, where the level is in the gap and the curves give one under 2.5", "methods_and_checks": ["DFT, in supercells of 120 to 224 sites, with the screened hybrid HSE06, r²SCAN with 1/ε∞ of exact exchange (DD-r²SCAN), the middle-range hybrid HISS and plain r²SCAN. Each has its own band edges and its own curves, along the line between the two charges' minima. A small v is a vacancy. These missed their lab check: half of 16 in HSE06 were 0.12 to 2.3 eV where the measured activation energy is under 0.09, so a high one doesn't show that the real capture is slow."], "members": [{"member": "(+1/0)", "note": "Its own record has further notes."}, {"member": "(0/-1)", "note": "Its own record has further notes. HSE06's is not found, as the level stops moving. r²SCAN's rests on an extended curve. In HSE06 the carrier moves to other atoms on the way to the valence band, and the curves follow it."}]}]}